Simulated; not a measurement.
{"formula": "SrLa3Fe", "space_group": "Pm-3m", "property": "relaxed structure and formation energy", "method": {"name": "r²SCAN", "program": "dft", "known_error": "On magnetic metals in our tests, it missed measured formation enthalpies by 0.08 eV per atom and volumes by 2% on average. Its competing phases and elements may have used any of our builds. Put on one zero, their energies agreed within 0.13 meV per atom in nine of ten, but about one magnetic run in fifty ended in another state."}, "notes": ["A learned potential took the relaxation's first steps, and DFT finished it. No distortion of lower symmetry was looked for, except any that an order of spins or orbitals brings, so the crystal may be unstable against one.", "The hull is built from a list of measured and predicted phases of these elements, in the same method. Most of those were relaxed by a learned potential and then loosely by DFT, which in a few left the potential's cell as it was.", "In our tests the cohesive energies of 22 transition metals missed by 0.4 eV per atom on average, and a compound carries its elements' errors in proportion.", "The states at the Fermi level are averaged over about 0.1 eV.", "Our list of phases has no other structure of this formula, so none was compared.", "r²SCAN puts the magnetic metals Cr, Fe and Co too low in energy beside many of their compounds, so one that has been made can seem unstable, most of all where that element is among its competing phases. In our tests, the formation energies of CoSb, Co₂P, Zr₂Co, HfCo₂, FeGe, FeSi and Cr₃Si lay about 0.1 to 0.2 eV per atom above measured ones, but those of Pt's alloys with Cr or Fe (CrPt₃, FePt, FePt₃ and Fe₃Pt) lay about as far below.", "r²SCAN can give a metal moments that are too large, or that the real one lacks, and can choose the wrong order."], "structure": {"cell": {"a": 5.684}, "sites": [["Sr", "1a", 0, 0, 0], ["La", "3c", 0, 0.5, 0.5], ["Fe", "1b", 0.5, 0.5, 0.5]], "relaxed_in": "r²SCAN", "before_relaxation": {"source": "a calculated one from the Alexandria database", "space_group": "Pm-3m", "cell": {"a": 5.591}, "sites": [["Sr", "1a", 0, 0, 0], ["La", "3c", 0, 0.5, 0.5], ["Fe", "1b", 0.5, 0.5, 0.5]]}}, "values": {"formation_energy_eV_per_atom": 0.181, "energy_above_hull_meV_per_atom": 181, "cohesive_energy_eV_per_atom": 3.47, "band_gap_eV": 0.0, "states_at_fermi_level_per_eV_per_atom": 0.61, "unenhanced_sommerfeld_coefficient_mJ_per_K2_per_mol_of_atoms": 1.45, "density_g_per_cm3": 5.07, "volume_Å3_per_atom": 36.73, "magnetic_order": "antiferromagnetic", "kind_of_order_is_decided_in_this_method": true, "net_moment_μB_per_formula_unit": 0.0, "dimensions_of_bonding": 3, "is_polar": false, "nearest_neighbours_Å": {"La–Fe": 2.84, "Sr–La": 4.02}, "neighbours": {"Sr": "12 La at 4.02 Å [cuboctahedron]", "La": "2 Fe at 2.84 Å (180° apart), 4 Sr at 4.02 Å and 8 La at 4.02 Å", "Fe": "6 La at 2.84 Å [octahedron]"}, "lowest_mixture_of_other_formulas": [{"formula": "La", "share_of_atoms": 0.6}, {"formula": "Fe", "share_of_atoms": 0.2}, {"formula": "Sr", "share_of_atoms": 0.2}], "energy_above_that_mixture_meV_per_atom": 181}, "notes_on_the_results": {"notes": ["The formation energy is relative to fcc Sr (ferromagnetic in r²SCAN, unlike the real metal; the moments lower that metal by about 8 meV per Sr atom), double hcp La and ferromagnetic bcc Fe."]}, "run_times": {"relaxation_and_ground_state": ["The learned potential PET-OMat, first guess at the structure, which DFT may not use (5 atoms): 9 s on 4 vCPUs (AMD EPYC).", "r²SCAN single point, 10 runs: from 4 s (5 atoms, 256 k-points, light settings) to 28 s (10 atoms, 128 k-points, spin-polarised, light settings) on 4 vCPUs (Intel Xeon), summing to 2.5 min.", "r²SCAN relaxation, 4 runs (5 atoms, 256 k-points, spin-polarised): from 24 s (4 steps) to 71 s (10 steps) on 4 vCPUs (Intel Xeon), summing to 2.9 min.", "r²SCAN relaxation, 4 runs (spin-polarised): from 7 s (10 atoms, 5×5×5 k-mesh, 5 steps) to 15 s (5 atoms, 500 k-points, 5 steps) on 16 vCPUs, summing to 44 s.", "r²SCAN single point with band energies (10 atoms, 6×6×6 k-mesh, bands at 29 k-points, spin-polarised): 24 s on 16 vCPUs (Intel Xeon).", "Together these used 41 vCPU-minutes."]}}